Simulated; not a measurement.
{"formula": "YCrPt6", "space_group": "P4/mmm", "property": "magnetic moments under pressure", "method": {"name": "r²SCAN, from cells of slightly less and more volume with the shape and atoms relaxed, at 0 K", "program": "dft", "known_error": "In our tests of r²SCAN on three strongly magnetic metals, the net moment's fall with pressure was within 12% of the measured one in two of them, but three times too small in YFe₂, and in 29 crystals whose d ln m/d ln V was 1 or more, another meta-GGA found no magnetic order in half, and typically differed by a factor of two in the rest."}, "notes": ["The values leave out spin–orbit coupling.", "The remaining notes are on the crystal's structure and ground state.", "r²SCAN puts the magnetic metals Cr, Fe and Co too low in energy beside many of their compounds, so one that has been made can seem unstable, most of all where that element is among its competing phases.", "r²SCAN can give a metal moments that are too large, or that the real one lacks, and can choose the wrong order."], "caution": "Some of these results are doubtful; see the notes after them.", "structure": {"cell": {"a": 3.994, "c": 8.052}, "sites": [["Y", "1a", 0, 0, 0], ["Cr", "1b", 0, 0, 0.5], ["Pt", "1c", 0.5, 0.5, 0], ["Pt", "1d", 0.5, 0.5, 0.5], ["Pt", "4i", 0, 0.5, 0.2639]], "relaxed_in": "r²SCAN", "starting_structure": "a calculated one from the Alexandria database"}, "values": {"log_moment_slope_with_log_volume": 0.64, "hydrostatic_bulk_modulus_GPa": 205}, "ground_state": {"method": "r²SCAN", "program": "dft", "energy_above_hull_meV_per_atom": 39, "magnetic_order": "antiferromagnetic"}, "notes_on_the_results": {"notes": ["With 2% less and more volume (steps of 0.02 in ln V), and the shape and atoms relaxed, in the same magnetic order, the pressure changes by +4.31 and −3.89 GPa, which is a bulk modulus of 205 GPa. Each 1% of volume changes a by 0.33% and c by 0.34%.", "The integral of the spin density's size, which is 0.50 μB per atom, changes by −1.29% when squeezed and by +1.25% when stretched, so d ln m/d ln V is 0.64.", "Its elastic constants didn't settle whether the structure is mechanically stable, and these results are for it with its symmetry kept."]}, "run_times": {"this_property": ["r²SCAN relaxation in a fixed cell, 7 runs (16 atoms, 324 k-points, spin-polarised): from 29 s (1 step) to 54 s (3 steps) on 16 vCPUs, summing to 4.8 min."]}}